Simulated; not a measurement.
{"formula": "Li2NiSiO4", "space_group": "Pc", "property": "magnetic ground state among collinear orders", "method": {"name": "r²SCAN+U (U = 2.4 eV on Ni)", "program": "dft", "known_error": "On oxides and halides with a U in our tests, it told rightly whether a magnet has a net moment or is an antiferromagnet in 158 of 184, missed measured ordered moments by 0.3 μB on average, and gave an order to 10 of 11 that really have none. Its competing phases and elements may have used any of our builds. Put on one zero, their energies agreed within 0.13 meV per atom in nine of ten, but about one magnetic run in fifty ended in another state."}, "notes": ["The moments are spins alone, and a site's is that within a sphere whose radius is about 0.4 of its atom's shortest bond.", "A label such as O1 counts that element's sites, in the structure's order.", "In our tests on oxides of divalent Mn or Ni, the gap in r²SCAN with a U was mostly too narrow, by up to 1.8 eV."], "caution": "Some of these results are doubtful; see the notes after them.", "values": {"magnetic_order": "antiferromagnetic", "kind_of_order_is_decided_in_this_method": true, "net_moment_μB_per_formula_unit": 0.0, "site_moments_μB": {"Ni": [1.67, -1.67], "O1": [0.03, -0.03], "O2": [0.03, -0.03], "O3": [0.03, -0.03]}, "list_of_orders": [{"order": "the ground state's order (spins opposed in all of the Ni–Ni pairs at 4.28 Å, none at 4.30 Å and all at 5.46 Å)", "energy_meV_per_magnetic_atom": -5.9}, {"order": "spins opposed in none of the Ni–Ni pairs at 4.28 Å, all at 4.30 Å and none at 5.46 Å", "energy_meV_per_magnetic_atom": -5.8}, {"order": "spins opposed in none of the Ni–Ni pairs at 4.28 Å, all at 4.30 Å and all at 5.46 Å", "energy_meV_per_magnetic_atom": -5.8}, {"order": "spins opposed in half of the Ni–Ni pairs at 4.28 Å, half at 4.30 Å and all at 5.46 Å", "energy_meV_per_magnetic_atom": -5.6}, {"order": "parallel spins", "energy_meV_per_magnetic_atom": 0}]}, "structure": {"cell": {"a": 4.848, "b": 5.458, "c": 7.814, "beta": 128.07}, "sites": [["Li", "2a", 0, 0.1494, 0], ["Li", "2a", 0.2516, 0.3226, 0.7526], ["Ni", "2a", 0.7428, 0.3392, 0.2387], ["Si", "2a", 0.4898, 0.1711, 0.501], ["O", "2a", 0.1485, 0.1787, 0.497], ["O", "2a", 0.381, 0.3174, 0.2831], ["O", "2a", 0.5956, 0.1129, 0.0014], ["O", "2a", 0.8174, 0.3087, 0.7225]], "relaxed_in": "r²SCAN+U (U = 2.4 eV on Ni)", "starting_structure": "a calculated one from the Materials Project"}, "ground_state": {"method": "r²SCAN+U", "program": "dft", "energy_above_hull_meV_per_atom": 45}, "notes_on_the_results": {"notes": ["By their coarse meshes of k-points, the list's energies can be several meV off.", "Another structure of this formula, one from the Materials Project in space group Pmn2_1, lies 10 meV per atom below the crystal.", "Spins are opposed in all of the Ni–Ni pairs at 4.28 Å and in none at 4.30 Å. The spins form (110) layers 1.0 to 2.1 Å apart, two up and two down.", "This is the lowest state found from 13 collinear starts. The list's distances and energies, per Ni, are from rougher runs with fewer k-points, on the structure relaxed from parallel spins. With the full k-points, and relaxed only where that promised a gain, this state lies 5.9 meV per Ni below parallel spins. Relaxing this order promised next to no gain, so its structure is the one to which the parallel start relaxed. The list leaves out further states, from −5.6 up.", "The electrons with a U may settle in several states, and this is the lowest that a search found in this cell."]}}